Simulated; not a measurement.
{"formula": "RbYFeBr6", "space_group": "C2", "property": "magnetic ground state among collinear orders", "method": {"name": "r²SCAN+U+rVV10 (U = 2.5 eV on Fe)", "program": "dft", "known_error": "On oxides and halides with a U in our tests, it told rightly whether a magnet has a net moment or is an antiferromagnet in 158 of 184, missed measured ordered moments by 0.3 μB on average, and gave an order to 10 of 11 that really have none. Its competing phases and elements may have used any of our builds. Put on one zero, their energies agreed within 0.13 meV per atom in nine of ten, but about one magnetic run in fifty ended in another state."}, "notes": ["The moments are spins alone, and a site's is that within a sphere whose radius is about 0.4 of its atom's shortest bond.", "The crystal's structure is within 0.1 Å of space group P312.", "In our tests on five chlorides and bromides, the gap in r²SCAN with a U was up to 1.5 eV too narrow.", "With a U, an order of the d orbitals can distort a crystal far more than it really does."], "caution": "Some of these results are doubtful; see the notes after them.", "structure": {"cell": {"a": 7.044, "b": 12.151, "c": 7.396, "beta": 90.39}, "sites": [["Rb", "2a", 0, 0, 0], ["Y", "2b", 0, 0.3316, 0.5], ["Fe", "2b", 0, 0.6673, 0.5], ["Br", "4c", 0.1297, 0.508, 0.7105], ["Br", "4c", 0.173, 0.8123, 0.7097], ["Br", "4c", 0.1971, 0.1828, 0.716]], "relaxed_in": "r²SCAN+U+rVV10 (U = 2.5 eV on Fe)", "starting_structure": "a calculated one from the Alexandria database"}, "values": {"magnetic_order": "antiferromagnetic", "kind_of_order_is_decided_in_this_method": false, "net_moment_μB_per_formula_unit": 0.0, "site_moments_μB": {"Fe": [3.66, -3.66]}, "list_of_orders": [{"order": "the ground state's order (spins opposed in half of the Fe–Fe pairs at 7.02 Å, all at 7.04 Å and none at 7.40 Å)", "energy_meV_per_magnetic_atom": -0.3}, {"order": "spins opposed in half of the Fe–Fe pairs at 7.02 Å, all at 7.04 Å and all at 7.40 Å", "energy_meV_per_magnetic_atom": -0.3}, {"order": "spins opposed in all of the Fe–Fe pairs at 7.02 Å, none at 7.04 Å and all at 7.40 Å", "energy_meV_per_magnetic_atom": -0.2}, {"order": "spins opposed in all of the Fe–Fe pairs at 7.02 Å, none at 7.04 Å and none at 7.40 Å", "energy_meV_per_magnetic_atom": -0.2}, {"order": "parallel spins", "energy_meV_per_magnetic_atom": 0}]}, "ground_state": {"method": "r²SCAN+U+rVV10", "program": "dft", "energy_above_hull_meV_per_atom": 36}, "notes_on_the_results": {"notes": ["By their coarse meshes of k-points, the list's energies can be several meV off.", "The crystal's relaxation began in space group P312 with 9 atoms in the primitive cell, and didn't keep that symmetry.", "The magnetic order is undecided, since the lowest states are too close to rank with confidence. One of them has a net moment of 4.0 μB per formula unit, and the values are for another. Spins are opposed in half of the Fe–Fe pairs at 7.02 Å and in all at 7.04 Å. The spins form alternating (110) layers, 6.1 Å apart. With its spins parallel, the net moment is 4.00 μB per formula unit, which counts the spin outside the spheres too. The spins lie 7.0 Å or more apart and hardly couple, so they would be paramagnetic at all but the lowest temperatures.", "This is the lowest state found from seven collinear starts. The list's distances and energies, per Fe, are from rougher runs with fewer k-points, on the structure relaxed from parallel spins. With the full k-points, and relaxed only where that promised a gain, this state lies 0.3 meV per Fe below parallel spins. Relaxing this order promised next to no gain, so its structure is the one to which the parallel start relaxed. The gap depends on the order: in r²SCAN+U+rVV10 and on the same k-points, another state, with a net moment of 4.0 μB per formula unit, has a gap that is 0.08 eV narrower. The list leaves out further states, from −0.1 up.", "The electrons with a U may settle in several states, and this is the lowest that a search found in this cell. The orbitals with a U have less symmetry than the starting structure, and the atoms were free to follow. A run that starts from free atoms' orbitals, with high parallel spins, ends instead in a metal. That lies 89 meV per atom above the lowest state that a search of the orbitals finds, with both on a starting guess that a learned potential had relaxed and DFT hadn't."]}}